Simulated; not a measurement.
{"formula": "V3Zn3Al", "space_group": "P6_3/m", "property": "a calculation that gave no result", "of": {"calculation": "magnetocrystalline anisotropy", "settings": {"functional": "r2SCAN", "self-consistent": false}}, "method": {"name": "magnetocrystalline anisotropy, for the crystal as relaxed in r²SCAN", "program": "dft"}, "notes": ["The remaining notes are on the crystal's structure and ground state.", "r²SCAN can give a metal moments that are too large, or that the real one lacks, and can choose the wrong order.", "r²SCAN's large moments on V made several metals' volumes over 5% too large in our tests."], "caution": "The crystal's structure or ground state is in some doubt; see the notes after the results.", "structure": {"cell": {"a": 7.208, "c": 4.372}, "sites": [["V", "6h", 0.4735, 0.0996, 0.25], ["Zn", "6h", 0.047, 0.8096, 0.25], ["Al", "2c", "1/3", "2/3", 0.25]], "relaxed_in": "r²SCAN", "starting_structure": "a calculated one from the Alexandria database"}, "ground_state": {"method": "r²SCAN", "program": "dft", "energy_above_hull_meV_per_atom": 74, "magnetic_order": "antiferromagnetic"}, "notes_on_the_results": {"notes": ["The anisotropy is not settled, since the spins' response to spin–orbit coupling comes out unstable. An unstable response may be the method's fault, or the calculated collinear order may be no minimum.", "The remaining notes are on the crystal's structure and ground state.", "In its magnetic order, a distortion strains the crystal by up to 1.0% and shifts atoms by up to 0.09 Å, which is averaged out in the structure that is given."]}, "run_times": {"this_calculation": ["r²SCAN single point with force-theorem magnetic anisotropy, stopped by an error, 3 runs (14 atoms, 243 k-points, spin-polarised): 1.9 to 3.9 min each on 16 vCPUs, summing to 8.8 min."]}}